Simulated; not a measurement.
{"formula": "Na2PbV2O7", "space_group": "R32", "property": "electric field gradients and quadrupole couplings", "method": {"name": "r²SCAN", "program": "dft", "known_error": "In our tests on 74 crystals, 83 quadrupole couplings of various elements lay typically 10% from the measured ones, and within 25% four times in five, though small ones can be far off."}, "notes": ["The gradients are for atoms at rest. Vzz is the tensor's principal value of largest size. A coupling is the size of eQVzz/h, for the isotope's tabulated quadrupole moment Q (Stone, IAEA, INDC(NDS)-0833, 2021). A site's number counts its element's sites in the structure's order.", "Spin–orbit coupling is left out, which can move the gradients at and beside Pb. In our tests it moved some heavy elements' by next to nothing, and Bi's in Bi₂Se₃ by over half.", "We haven't compared a gradient at Pb with measurement, so the known error doesn't cover it.", "The remaining notes are on the crystal's structure and ground state.", "In a chromate or an alkali metal's vanadate, the gap in r²SCAN can be too wide, as four were by 15 to 23% in our tests.", "With spin–orbit coupling a gap in r²SCAN is usually too narrow, so it needn't be nearer the real one than the gap without."], "caution": "Some of these results are doubtful; see the notes after them.", "values": {"sites": {"Na": {"Vzz_1e21_V_per_m2": 2.49, "asymmetry": 0.0, "Vzz_axis": "along c", "isotope": "23Na", "quadrupole_coupling_size_MHz": 6.25, "highest_NQR_line_MHz": 3.13}, "Pb": {"Vzz_1e21_V_per_m2": -3.06, "asymmetry": 0.0}, "V": {"Vzz_1e21_V_per_m2": 1.26, "asymmetry": 0.0, "isotope": "51V", "quadrupole_coupling_size_MHz": 1.58, "highest_NQR_line_MHz": 0.339}, "O1": {"Vzz_1e21_V_per_m2": 4.63, "asymmetry": 0.0, "isotope": "17O", "quadrupole_coupling_size_MHz": 2.86, "highest_NQR_line_MHz": 0.859}, "O2": {"Vzz_1e21_V_per_m2": -2.1, "asymmetry": 0.83, "isotope": "17O", "quadrupole_coupling_size_MHz": 1.3, "highest_NQR_line_MHz": 0.354}}}, "structure": {"cell": {"a": 5.83, "c": 22.976}, "sites": [["Na", "6c", 0, 0, 0.2656], ["Pb", "3a", 0, 0, 0], ["V", "6c", 0, 0, 0.4225], ["O", "3b", 0, 0, 0.5], ["O", "18f", 0.0255, 0.2846, 0.6023]], "relaxed_in": "r²SCAN", "starting_structure": "a calculated one from the Alexandria database"}, "ground_state": {"method": "r²SCAN", "program": "dft", "energy_above_hull_meV_per_atom": 76, "magnetic_order": "none"}, "notes_on_the_results": {"notes": ["Where the asymmetry is near 1, Vzz's sign and axis say little."]}, "run_times": {"this_property": ["r²SCAN single point with electric field gradients (12 atoms, 196 k-points): 26 s on 4 vCPUs (Intel Xeon)."]}}